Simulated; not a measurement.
{"formula": "BeO", "space_group": "P6_3mc", "property": "self-trapping of a carrier as a small polaron", "of": {"carrier": "electron"}, "method": {"name": "r²SCAN supercell at one k-point, searched from several distortions in PBEsol, with the carrier's self-interaction avoided by taking its energy from an orbital of the distorted, neutral cell and its forces from a run with a twentieth of it", "program": "VASP 6.6.1, with our DFT code for the permittivities", "known_error": "In 34 cases in oxides and halides, of which only three were free holes, it agreed with measurement on whether a carrier traps itself."}, "notes": ["A starting distortion around a single atom was calculated for Be, and for no other element.", "The remaining notes are on the crystal's structure and ground state.", "The gap in r²SCAN is typically 20 to 30% too narrow, by our tests."], "structure": {"cell": {"a": 2.691, "c": 4.37}, "sites": [["Be", "2b", "1/3", "2/3", 0], ["O", "2b", "1/3", "2/3", 0.3777]], "relaxed_in": "r²SCAN", "starting_structure": "a measured one from the Crystallography Open Database"}, "values": {"trapping_energy_eV": 0.0}, "ground_state": {"method": "r²SCAN", "program": "our DFT code", "energy_above_hull_meV_per_atom": 0, "magnetic_order": "none"}, "notes_on_the_results": {"notes": ["The supercell has 104 atoms, and its images lie 9.7 Å apart. In that cell, at one mean-value k-point, away from Γ, VASP relaxed two starting distortions with PBEsol, in which none bound the electron, and then the likeliest of them with r²SCAN. In r²SCAN, at that k-point, the undistorted cell's lowest empty orbital is 60% on O and 40% on Be, counting only what lies within spheres about the atoms, which would miss much of it if it is s-like.", "No self-trapped electron was found. From the likeliest starting structure it spread too far to count as localised in both functionals, even when the forces that it exerts on the atoms were artificially increased. So the trapping energy is given as 0. A large polaron, wider than the cell, isn't ruled out."]}, "run_times": {"this_property": ["Our DFT code, r²SCAN single point (4 atoms, 486 k-points): 7 s on 4 vCPUs (Intel Xeon Platinum 8259CL).", "Our DFT code, r²SCAN DFPT Γ-point phonons, permittivity and Born charges with their ground state (4 atoms, 486 k-points, 486-point k-mesh for the density and further k-points of its own for the field's response): 9 s on 4 vCPUs (AMD EPYC)."]}}